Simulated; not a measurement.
{"material": "amorphous Zr₅₇Hf₄₃ oxide", "nominal_atomic_percent": {"Hf": 14.33, "O": 66.67, "Zr": 19.0}, "how_its_cells_were_made": "The learned potential PET-MAD-S 1.6 cooled 6 melts of about 100 atoms (starting temperature 4000 to 4500 K) at 95 to 270 K/ps, with its pressure corrected to DFT's, to 45% of their starting temperature, and then to 300 K in a few ps. VASP, in r²SCAN+rVV10 without spin, then relaxed each glass's atoms and volume at 0 K. Springs kept the hot anions from pairing. So fast a quench leaves more disorder than a real glass has, and the composition may really crystallise or unmix.", "cell": "Number 6 of 6. One cell's values scatter about the glass's.", "atoms_in_the_cell": {"Hf": 15, "O": 68, "Zr": 19}, "structure": {"method": "A learned potential's quench, last relaxed in r²SCAN+rVV10 by our DFT code.", "cubic_cell_side_angstrom": 10.768, "positions_angstrom": {"Hf": [[8.37, 0.05, 0.59], [3.8, 0.24, 5.75], [9.99, 10.59, 7.89], [6.1, 8.65, 1.46], [7.37, 2.09, 5.77], [10.31, 2.81, 7.14], [4.45, 3.4, 5.17], [7.84, 7.98, 9.04], [1.71, 5.62, 3.15], [2.66, 2.03, 8.46], [9.64, 2.96, 10.39], [1.55, 8.84, 6.71], [9.58, 10.73, 4.52], [6.49, 6.06, 3.4], [6.34, 2.48, 9.13]], "O": [[0.73, 7.0, 6.71], [6.8, 1.51, 7.51], [9.73, 7.37, 9.04], [5.06, 9.99, 9.68], [7.57, 7.54, 2.31], [6.51, 5.35, 1.43], [4.15, 4.87, 6.48], [0.74, 4.44, 6.84], [10.29, 4.83, 0.18], [3.26, 7.6, 6.86], [7.5, 0.04, 5.07], [8.47, 5.44, 3.27], [2.86, 6.2, 4.71], [6.34, 10.68, 1.18], [2.55, 0.55, 9.91], [6.21, 7.94, 7.8], [9.84, 10.07, 10.09], [1.92, 0.91, 1.7], [2.58, 7.88, 2.88], [8.46, 3.63, 1.4], [4.91, 7.11, 2.64], [1.2, 9.32, 0.87], [5.05, 1.7, 2.07], [7.54, 6.23, 10.08], [2.0, 3.88, 1.7], [8.32, 9.45, 7.6], [5.38, 1.48, 4.9], [9.65, 1.6, 8.79], [5.98, 6.96, 5.21], [1.17, 6.09, 9.09], [5.22, 7.57, 10.76], [4.56, 6.26, 8.55], [1.0, 1.44, 7.44], [7.66, 1.78, 10.49], [8.11, 6.41, 7.16], [2.65, 9.34, 4.91], [2.78, 3.68, 4.16], [9.83, 7.45, 1.04], [5.49, 4.28, 3.49], [9.29, 1.15, 6.29], [3.88, 9.57, 1.42], [7.52, 2.27, 3.51], [8.41, 10.48, 2.61], [0.33, 4.14, 3.49], [6.39, 3.92, 5.91], [5.62, 9.38, 3.45], [7.59, 8.98, 10.73], [3.1, 10.15, 7.45], [9.46, 4.08, 8.51], [4.54, 1.78, 9.32], [0.74, 9.31, 8.5], [9.01, 3.49, 5.58], [0.18, 6.71, 3.69], [8.66, 8.58, 4.73], [0.01, 9.93, 6.02], [1.49, 6.46, 1.04], [3.6, 2.1, 6.63], [2.72, 8.08, 9.85], [5.57, 3.49, 0.06], [9.98, 1.37, 0.92], [0.11, 9.6, 3.33], [5.15, 9.5, 5.92], [2.65, 0.84, 4.1], [10.46, 1.67, 3.78], [3.65, 5.5, 0.34], [6.36, 4.38, 8.59], [0.93, 2.66, 10.12], [2.75, 4.02, 8.79]], "Zr": [[8.61, 5.78, 0.98], [4.27, 8.52, 8.58], [6.37, 0.42, 3.25], [9.26, 3.53, 3.56], [1.61, 2.42, 3.13], [7.07, 8.88, 5.98], [0.79, 0.4, 0.05], [6.02, 5.69, 7.08], [2.08, 9.9, 2.85], [0.56, 7.86, 10.26], [6.33, 3.3, 1.88], [10.03, 5.92, 7.65], [4.32, 0.46, 0.26], [9.64, 7.95, 3.07], [3.32, 7.48, 0.96], [1.73, 4.63, 10.6], [2.43, 5.65, 7.33], [5.47, 5.46, 10.26], [4.0, 7.8, 4.57]]}}, "density": {"method": "The volume that VASP's r²SCAN+rVV10 gave after the learned potential's quench.", "known_error": "It was 4% from the measured density (root mean square) in 45 oxide glasses and dense films.", "g_per_cm3": 7.31}, "thermal_conductivity": {"method": "Calculated by the harmonic theory of Allen and Feldman, in r²SCAN+rVV10 without spin, by our plane-wave PAW DFT code. That relaxed the cell's atoms again at its volume, to 0.003 eV/Å, and found its force constants by perturbation theory, at 500 eV and Γ. They were interpolated to 4×4×4 wavevectors, with the long-ranged forces of the Born charges. A mode's diffusivity sums its couplings to the others by the heat flux, and we gave that sum's delta function a Gaussian's standard deviation of 1.1 meV, which is four spacings of the lower half of the modes. The modes have Bose–Einstein statistics, and the structure is frozen at every temperature. Anharmonicity, the long free paths of sound waves, any electrons' heat and a film's interfaces are left out.", "known_error": "It usually reads low, and it failed its check on films. For about 55 bulk oxide glasses at room temperature, it gave a median 0.8 of the measured value, and 0.65 to 1.1 for eight in ten. About a quarter of those were measured as diffusivities, which we multiplied by our own heat capacities. For 19 oxide and nitride films the median was 0.8 too, but that range was 0.5 to 1.6, and it predicted the changes between one laboratory's films no better than assuming none. In–Zn and In–Ga–Zn oxides read 0.45 to 0.75, and no oxide of Hf or Zr could be checked. Other temperatures are nearly unchecked, and the cold values can be much lower still, as Si₃N₄'s was at 100 K.", "at_300_k_w_per_m_k": 0.955, "along_x_y_and_z_at_300_k_w_per_m_k": [0.946, 1.02, 0.901], "by_temperature_w_per_m_k": {"100 K": 0.456, "150 K": 0.645, "200 K": 0.784, "250 K": 0.884, "300 K": 0.955, "400 K": 1.04, "500 K": 1.09, "600 K": 1.12}}, "dielectric_response": {"method": "Perturbation theory in r²SCAN+rVV10 by our DFT code, on a shifted 2×2×2 mesh, with the ions' part from the harmonic modes at Γ. One soft mode can dominate that part in a cell.", "known_error": "These weren't themselves checked against measurements. In 356 oxide cells both constants were a median 2% above those of a method in VASP, whose static constant erred by about 25% against measured oxides. That one was 1.6 to 1.8 times too high for five of nine films with much La or Zr, and only 0.4 to 0.6 of the four highest measured constants, those of Nb₂O₅, SrTa₂O₆, LaLuO₃ and a bismuth borate.", "electronic_dielectric_constant": 4.67, "static_dielectric_constant": 25.4, "mean_born_charges_e": {"Hf": 5.02, "O": -2.55, "Zr": 5.18}}, "notes_on_the_results": {"remarks": ["1 of the 6 melts showed Bragg peaks at first, and ended amorphous only when cooled again, faster."]}, "run_times": ["r²SCAN+rVV10 relaxation, perturbation theory with a field and Allen–Feldman sums in our DFT code (102 atoms): 747 s on 16 vCPUs (AMD EPYC)."]}